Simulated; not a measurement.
{"series": "added Br (1 for each (1×1) cell), on bare bcc (110) faces of the class: metal", "what_changes": "the material, and with it the slab's cell and thickness", "about": "These values are gathered from the members' own records, and the series may have further members that aren't given here. A pair of members is compared in the methods that have both. The methods disagree on it if two put it in opposite orders, each by more than any stated margin, and it's otherwise too close to tell if one is within that margin. Signs are counted likewise. A percentage is null where the mean size is within the margin. Agreement between methods doesn't show that they're right.", "quantities": [{"quantity": "the mean energy of 1/2 Br₂(g) → Br(surface), in eV", "methods_and_checks": ["r²SCAN+rVV10, on the lowest structures that a search on learned potentials and DFT's relaxations found. A mean or a change counts from the starting surface. RPBE and rev-vdW-DF2 are single points on the r²SCAN+rVV10 structures and lattice, and of those only rev-vdW-DF2 has dispersion. The cell keeps the untreated lattice, so a modified layer can be strained. Energies have no zero-point, thermal or spin–orbit terms, and none is a barrier. Against measurements, r²SCAN+rVV10 overbound atoms on metals by a mean 12% of their bonds (28% for halogens), where RPBE erred by 5%, and its shifts of levels were off by 38%. Both missed our marks."], "members": [{"member": "bare Mo(110), at 14.3 per nm²", "note": "Back bonds broken in the cell: 6. Added atoms that lie beneath a neighbour: 1. Atoms other than H, N, O, S and halogens that lie over 1.2 Å from the starting places that they best match: 1 Mo (up to 6.7 Å; 1 lifted by over 1.5 Å, and at most 5.4). A lifted Mo is in a nearly free MoBr₄ molecule, as its one bond to the rest is 3.08 Å long, against 2.39 for its shortest. DFT also reached a lower structure, which doesn't count, as MoBr₅ had come off it. The lowest that doesn't count lies 0.07 eV a cell below this one (under 1% of the first reaction's size). Its own record lists a doubt.", "r²SCAN+rVV10": -1.92, "RPBE": -1.24, "rev-vdW-DF2": -1.7}, {"member": "bare Nb(110), at 13.0 per nm²", "note": "Back bonds broken in the cell: 6. Added atoms that lie beneath a neighbour: 1. Atoms other than H, N, O, S and halogens that lie over 1.2 Å from the starting places that they best match: 1 Nb (up to 5.1 Å; 1 lifted by over 1.5 Å, and at most 4.8).", "r²SCAN+rVV10": -2.45, "RPBE": -1.69, "rev-vdW-DF2": -2.16}, {"member": "bare W(110), at 14.2 per nm²", "note": "Back bonds broken in the cell: 6. Added atoms that lie beneath a neighbour: 1. Atoms other than H, N, O, S and halogens that lie over 1.2 Å from the starting places that they best match: 1 W (up to 7.5 Å; 1 lifted by over 1.5 Å, and at most 5.3). DFT also reached a lower structure, which doesn't count, as WBr₅ had come off it. The lowest that doesn't count lies 0.07 eV a cell below this one (under 1% of the first reaction's size). Its own record lists a doubt.", "r²SCAN+rVV10": -1.81, "RPBE": -1.21, "rev-vdW-DF2": -1.63}], "agreement": {"margin": 0.03, "all methods": {"on_each_member's_sign": {"agree": 3, "disagree": 0}, "on_each_pair's_order": {"agree": 2, "disagree": 0, "too_close_to_tell": 1}}, "RPBE against r²SCAN+rVV10": {"on_each_member's_sign": {"agree": 3, "disagree": 0}, "on_each_pair's_order": {"agree": 2, "disagree": 0, "too_close_to_tell": 1}, "mean_difference": 0.68, "mean_absolute_difference_as_percent_of_the_mean_size": 33.0, "mean_absolute_difference_in_changes_between_members_as_percent_of_their_mean_size": 25.0}, "rev-vdW-DF2 against r²SCAN+rVV10": {"on_each_member's_sign": {"agree": 3, "disagree": 0}, "on_each_pair's_order": {"agree": 3, "disagree": 0}, "mean_difference": 0.23, "mean_absolute_difference_as_percent_of_the_mean_size": 11.2, "mean_absolute_difference_in_changes_between_members_as_percent_of_their_mean_size": 17.2}}}, {"quantity": "the change of the work function, in eV", "methods_and_checks": ["r²SCAN+rVV10, on the lowest structures that a search on learned potentials and DFT's relaxations found. A mean or a change counts from the starting surface. RPBE and rev-vdW-DF2 are single points on the r²SCAN+rVV10 structures and lattice, and of those only rev-vdW-DF2 has dispersion. The cell keeps the untreated lattice, so a modified layer can be strained. Energies have no zero-point, thermal or spin–orbit terms, and none is a barrier. Against measurements, r²SCAN+rVV10 overbound atoms on metals by a mean 12% of their bonds (28% for halogens), where RPBE erred by 5%, and its shifts of levels were off by 38%. Both missed our marks. A rebuilt layer's shift of levels depends on the structure that its search ended in, which all the methods share. In 76 such layers a second search moved it by a mean 22% (0.24 eV) in r²SCAN+rVV10, and by up to 2 eV, with a change of sign. It moved 78 plain overlayers' shifts by a mean 4%, and seven of those by 0.05 to 0.5 eV."], "members": [{"member": "bare Mo(110), at 14.3 per nm²", "note": "Its own record lists a doubt.", "r²SCAN+rVV10": 0.55, "RPBE": 0.59, "rev-vdW-DF2": 0.44}, {"member": "bare Nb(110), at 13.0 per nm²", "r²SCAN+rVV10": 0.32, "RPBE": 0.22, "rev-vdW-DF2": 0.05}, {"member": "bare W(110), at 14.2 per nm²", "note": "Its own record lists a doubt.", "r²SCAN+rVV10": 0.7, "RPBE": 0.61, "rev-vdW-DF2": 0.44}], "agreement": {"margin": 0.03, "all methods": {"on_each_member's_sign": {"agree": 3, "disagree": 0}, "on_each_pair's_order": {"agree": 2, "disagree": 0, "too_close_to_tell": 1}}, "RPBE against r²SCAN+rVV10": {"on_each_member's_sign": {"agree": 3, "disagree": 0}, "on_each_pair's_order": {"agree": 2, "disagree": 0, "too_close_to_tell": 1}, "mean_difference": -0.05, "mean_absolute_difference_as_percent_of_the_mean_size": 14.6, "mean_absolute_difference_in_changes_between_members_as_percent_of_their_mean_size": 36.8}, "rev-vdW-DF2 against r²SCAN+rVV10": {"on_each_member's_sign": {"agree": 3, "disagree": 0}, "on_each_pair's_order": {"agree": 2, "disagree": 0, "too_close_to_tell": 1}, "mean_difference": -0.213, "mean_absolute_difference_as_percent_of_the_mean_size": 40.8, "mean_absolute_difference_in_changes_between_members_as_percent_of_their_mean_size": 42.1}}}]}